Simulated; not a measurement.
{"step": "Al(N(CH3)2)2Cl* → Al(N(CH3)2)Cl* + N(CH3)2*", "face": "Al₃Sc(111)", "about": "Part of a network of reactions for the thermal atomic layer deposition of Al3Sc on itself. The slab was cut from the crystal at rev-vdW-DF2's lattice (a = 4.094 Å), and is 7.3 Å thick, with its lowest 50% of atoms held and Al and Sc outermost. In rev-vdW-DF2 it had the lowest surface energy of 9 endings of 5 low-index faces that aren't polar, each in its smallest cell, at chemical potentials midway between those of the film's equilibria with its two neighbouring solids. In rev-vdW-DF2's tests of this slab with Cl, CO and an adatom, a finer k-mesh than the energies' moved an energy of adsorption by up to 0.03 eV (2.3%), a wider cell (where the site was the same) by 0.04 eV (2.8%), and more held layers by 0.11 eV (7.6%), where the percentages are of those energies' mean size.", "method": "Plane-wave PAW DFT in our DFT code. rev-vdW-DF2 made the structures and vibrations, from starts that learned potentials proposed, and r²SCAN+rVV10, optB88-vdW and RPBE are single points on those structures. optB88-vdW is close kin to rev-vdW-DF2, so their agreement shows little, and RPBE has no dispersion, so it binds large fragments too weakly. A star marks what is adsorbed. Each fragment is alone in its cell on a clean face, where a film that grows is crowded and rough. Energies are electronic, with no zero-point energy unless they say so. The slab is Al48Sc16, with its lowest 32 atoms held, in a cell of 1.16 nm² by 25 Å, with a dipole correction. Its k-mesh is 2×2 shifted for structures and 3×3 shifted for energies, which are extrapolated from a Gaussian smearing of 0.2 eV. Each energy had a search for lower electronic states. rev-vdW-DF2's also tested for a magnet, and the other methods have spin only where it found one. Wavenumbers are with the slab held still, so by the reduced mass the stretch of a bond to one of its atoms is too low, by up to about half where that atom is much the lighter. Reactants and products are each at their lowest found, and apart, from runs that aren't among those timed here. Free molecules and solids were relaxed in rev-vdW-DF2 too, in cells and meshes of their own, and each method has one cutoff for them and the slab. Atoms count as bonded within 1.22 times the sum of their covalent radii plus 0.1 Å, and hollows of different stacking aren't told apart.", "search": "The learned potential PET-MAD began 18 scans and 40 guesses with the bonds half made, and refined the lowest, which it also tried at 24 other places. Another learned potential climbed from 32 copies of the lowest tops. DFT tried 4 of the lowest paths, and a lower one may exist. Moves between sites and conformers are taken to be faster than the step. One calculator jumped between all these structures, which is the likely cause of any warning on its trajectory's energy.", "known_errors": ["Against 15 barriers of small molecules on Ru, Rh, Ir and NiAl, derived from measurements (three are those of functionals that match molecular beams, one of them RPBE), the mean absolute error was 0.41 eV (46% of the mean size) in rev-vdW-DF2, 0.50 (55%) in r²SCAN+rVV10, 0.35 (39%) in optB88-vdW and 0.16 (18%) in RPBE. On average rev-vdW-DF2 put the 7 from the gas 0.56 eV (77%) too low, the 5 splittings on the surface 0.29 eV (31%) too low and the 3 recombinations 0.28 eV (22%) too high. In rev-vdW-DF2, 29 differences between them of over 0.2 eV (0.87 on average) were 58% off, and 86% had the right sign. So rev-vdW-DF2 missed our pass mark (0.2 eV and 25%, with differences under 50% off and 85% right in sign). RPBE met it. Trends between faces are barely tested. No measured case had a halogen, a precursor or a large ligand, or was on Mo or a silicide.", "In all 26 whole reactions that were checked against tabulated enthalpies (of metal halides, carbonyls and RuO₄), all four methods put the way from the gaseous precursor to the film too far uphill, by a mean 1.6 to 1.9 eV a molecule (47% to 57% of the mean size). Their spread doesn't show this error, and how it's shared among the steps is unknown.", "A random 162 steps were searched again on PET-MAD alone, about three times as hard and from another seed. In rev-vdW-DF2 its top was over 0.1 eV lower (about 14% of a typical barrier) in 24, and that much higher in 11. Only 10 of the lower ones were converged saddles that lead to the products, and those were at most 0.5 eV lower.", "As a test of the program alone, VASP made r²SCAN+rVV10 single points on the same structures for 1099 steps of smaller fragments without spin. Its barriers differed from our DFT code's by a mean 0.004 eV (0.6% of their mean size), and by at most 0.03."], "outcome": "The top is a saddle that was converged on DFT's forces, with a negative curvature along its mode. DFT relaxations from its two sides gave the structures before and after it. Those could stop at 0.05 eV/Å, so either may be a shelf and no true minimum.", "top_above_the_reactants_eV": {"rev-vdW-DF2": 0.66, "r²SCAN+rVV10": 0.7, "optB88-vdW": 0.71, "RPBE": 0.74, "range": "0.08 eV, 11% of their mean size (0.05 eV without RPBE)"}, "top_above_the_free_molecule_eV": {"rev-vdW-DF2": -1.47, "r²SCAN+rVV10": -1.54, "optB88-vdW": -1.51, "RPBE": 0.16, "range": "1.70 eV, 145% of their mean size (0.07 eV without RPBE)", "signs": "differ, but only by RPBE's"}, "reaction_energy_eV": {"rev-vdW-DF2": 0.17, "r²SCAN+rVV10": 0.19, "optB88-vdW": 0.22, "RPBE": 0.01, "range": "0.21 eV, 142% of their mean size (0.05 eV without RPBE)", "signs": "too near zero to tell"}, "rates": {"about": "By transition-state theory, at kT/h over the highest in free energy of the top and the two sides, with no tunnelling, diffusion or count of equivalent paths. Where two fragments meet, a constant is per site, and is to be multiplied by both coverages. The adsorbate's atoms vibrate harmonically on a rigid slab, with imaginary modes and those under 50 cm⁻¹ raised to that, which understates the entropy of what is loosely bound.", "°C": [200, 300, 400], "forward": {"rev-vdW-DF2_zero_point_change_to_the_top_eV": -0.07, "rev-vdW-DF2_prefactor_over_the_top_at_300_°C_per_s": "1.0e+13", "log10_rate_constant_per_s": {"rev-vdW-DF2": [6.7, 7.8, 8.6], "r²SCAN+rVV10": [6.2, 7.4, 8.3], "optB88-vdW": [6.1, 7.3, 8.2], "RPBE": [5.8, 7.1, 8.0], "range": [0.9, 0.7, 0.6], "range_without_RPBE": [0.6, 0.5, 0.4]}}, "backward": {"rev-vdW-DF2_zero_point_change_to_the_top_eV": -0.01, "rev-vdW-DF2_prefactor_over_the_top_at_300_°C_per_s": "8.6e+11", "log10_rate_constant_per_s": {"rev-vdW-DF2": [6.9, 7.8, 8.4], "r²SCAN+rVV10": [6.6, 7.6, 8.2], "optB88-vdW": [6.8, 7.7, 8.3], "RPBE": [4.2, 5.6, 6.5], "range": [2.7, 2.2, 1.9], "range_without_RPBE": [0.3, 0.2, 0.2]}}, "from_the_gas": {"about": "Of an ideal gas that is trapped at every collision, and then either leaves or takes this step, on 15 sites a nm².", "collisions_per_site_and_s_at_10_Pa": [6600.0, 6000.0, 5500.0], "log10_chance_per_collision": {"rev-vdW-DF2": [0.0, 0.0, 0.0], "r²SCAN+rVV10": [0.0, 0.0, 0.0], "optB88-vdW": [0.0, 0.0, 0.0], "RPBE": [-8.2, -7.8, -7.5], "range": [8.2, 7.8, 7.5], "range_without_RPBE": [0.0, 0.0, 0.0]}}}, "in_rev-vdW-DF2": {"apart": {"Al(N(CH3)2)2Cl*": "Al to 2 Al and 1 Sc; N to 1 Sc; N to 1 Al", "Al(N(CH3)2)Cl*": "Al to 2 Al and 1 Sc; N to 1 Sc", "N(CH3)2*": "N to 1 Al and 1 Sc"}, "along_the_path": {"before": {"eV_against_the_top_on_the_structures_mesh": -0.68, "parting_Al1–N6_Å": 1.94, "bonded": "Al to 2 Al and 1 Sc; N to 1 Al; N to 1 Sc"}, "top": {"eV_against_the_top_on_the_structures_mesh": 0.0, "parting_Al1–N6_Å": 2.82, "bonded": "Al to 2 Al and 1 Sc; C to 1 Sc; N to 1 Al and 1 Sc; N to 1 Sc"}, "after": {"eV_against_the_top_on_the_structures_mesh": -0.04, "parting_Al1–N6_Å": 3.4, "bonded": "Al to 2 Al and 1 Sc; C to 1 Sc; N to 1 Al and 1 Sc; N to 1 Sc"}}, "at_the_top": {"bonds_to_the_slab_Å": {"Al1–Al(s)": [2.62, 2.77], "Al1–Sc(s)": [2.86], "C2–Sc(s)": [2.71], "N6–Al(s)": [2.03], "N6–Sc(s)": [2.45], "N15–Sc(s)": [2.39]}, "own_bonds_Å": {"C2–N6": 1.46, "N6–C7": 1.48, "Al1–N15": 1.89, "C11–N15": 1.47, "N15–C16": 1.48, "Al1–Cl20": 2.15}, "bader_charge_e": -1.34, "bader_charges_e": {"Al1": 1.14, "C2": 0.27, "N6": -1.38, "C7": 0.28, "C11": 0.3, "N15": -1.4, "C16": 0.29, "Cl20": -0.81}, "work_function_eV": {"clean": 4.43, "with_it": 4.09}, "d_band_centre_of_the_bonded_atoms_when_clean_eV": 1.95, "largest_move_of_a_slab_atom_Å": 0.28, "wavenumbers_cm-1": "79i 52 62 73 96 109 136 156 162 166 181 212 229 233 248 265 273 277 319 341 421 487 502 559 876 901 1011 1020 1073 1079 1088 1090 1111 1125 1177 1205 1363 1380 1388 1408 1410 1413 1425 1431 1435 1441 1447 1475 2578 2865 2869 2880 2914 2921 2927 2931 2968 2978 2986 2992", "structure_Å": "Al1 0.00 0.00 2.16; C2 -1.87 -2.87 2.42; H3 -0.83 -3.15 2.18; H4 -1.94 -2.81 3.52; H5 -2.52 -3.75 2.14; N6 -2.28 -1.62 1.79; C7 -3.27 -0.98 2.68; H8 -4.15 -1.62 2.83; H9 -3.63 -0.03 2.25; H10 -2.82 -0.77 3.67; C11 -1.46 2.33 3.08; H12 -1.56 3.42 2.98; H13 -2.35 1.87 2.63; H14 -1.43 2.08 4.16; N15 -0.23 1.86 2.40; C16 0.92 2.49 3.08; H17 0.89 2.28 4.17; H18 1.87 2.11 2.68; H19 0.91 3.58 2.93; Cl20 0.31 -0.95 4.06; Sc(s) -0.26 1.87 0.01; Al(s) -1.73 -0.65 0.10; Al(s) 1.26 -0.68 -0.03; Sc(s) -3.10 -3.09 0.02"}}, "notes": ["No barrier was sought between the gas and its adsorbed state."], "run_times": ["a search for a fragment's poses with the learned potential PET-MAD (84 atoms): 697 s on 16 vCPUs (Intel Xeon).", "a search for a step's saddles with the learned potential PET-MAD (84 atoms): 535 s on 16 vCPUs (Intel Xeon).", "rev-vdW-DF2 search for a saddle and its ends in our DFT code, with the learned potential PET-MAD choosing the steps, 2 runs (84 atoms): 410 to 760 s each on 16 vCPUs (AMD EPYC, Intel Xeon).", "rev-vdW-DF2 relaxation of a slab in our DFT code (64 atoms): 17 s on 16 vCPUs (AMD EPYC).", "rev-vdW-DF2 single point on a slab in our DFT code, with a search for lower electronic states, 3 runs (64 to 84 atoms): 14 to 218 s each on 16 vCPUs (AMD EPYC).", "r²SCAN+rVV10 single point on a slab in our DFT code, with a search for lower electronic states, 2 runs (64 to 84 atoms): 59 to 86 s each on 16 vCPUs (AMD EPYC).", "optB88-vdW single point on a slab in our DFT code, with a search for lower electronic states, 2 runs (64 to 84 atoms): 23 to 45 s each on 16 vCPUs (AMD EPYC, Intel Xeon).", "RPBE single point on a slab in our DFT code, with a search for lower electronic states, 2 runs (64 to 84 atoms): 12 to 21 s each on 16 vCPUs (AMD EPYC).", "searches for saddles and their ends with a learned potential, and not DFT (84 atoms): 18 s on one shared H100.", "rev-vdW-DF2 force constants of an adsorbate by finite differences in our DFT code, 4 runs (84 atoms): 412 to 711 s each on 16 vCPUs (Intel Xeon)."]}